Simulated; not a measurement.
{"formula": "Sc2TiZn6", "space_group": "P6/mmm", "property": "relaxed structure and formation energy", "method": {"name": "r²SCAN", "program": "dft", "known_error": "On alloys and other crystals with few anions or none in our tests, it missed measured formation enthalpies by 0.05 eV per atom and volumes by 1.5% on average. Its competing phases and elements may have used any of our builds. Put on one zero, their energies agreed within 0.13 meV per atom in nine of ten, but about one magnetic run in fifty ended in another state."}, "notes": ["A learned potential took the relaxation's first steps, and DFT finished it. No distortion of lower symmetry was looked for, except any that an order of spins or orbitals brings, so the crystal may be unstable against one.", "The hull is built from a list of measured and predicted phases of these elements, in the same method. Most of those were relaxed by a learned potential and then loosely by DFT, which in a few left the potential's cell as it was.", "In our tests the cohesive energies of 22 transition metals missed by 0.4 eV per atom on average, and a compound carries its elements' errors in proportion.", "The states at the Fermi level are averaged over about 0.1 eV.", "The formation energy is relative to hcp Sc (ferromagnetic in r²SCAN, unlike the real metal; the moments lower that metal by about 40 meV per Sc atom), ω-Ti (lower in r²SCAN than its usual form) and hcp Zn.", "Our list of phases has no other structure of this formula, so none was compared.", "r²SCAN can give a metal moments that are too large, or that the real one lacks, and can choose the wrong order."], "structure": {"cell": {"a": 7.432, "c": 3.072}, "sites": [["Sc", "2c", "1/3", "2/3", 0], ["Ti", "1a", 0, 0, 0], ["Zn", "6k", 0.3297, 0, 0.5]], "relaxed_in": "r²SCAN", "before_relaxation": {"source": "a calculated one from the Alexandria database", "space_group": "P6/mmm", "cell": {"a": 7.532, "c": 3.059}, "sites": [["Sc", "2c", "1/3", "2/3", 0], ["Ti", "1a", 0, 0, 0], ["Zn", "6k", 0.3291, 0, 0.5]]}}, "values": {"formation_energy_eV_per_atom": -0.338, "energy_above_hull_meV_per_atom": 30, "cohesive_energy_eV_per_atom": 2.73, "band_gap_eV": 0.0, "states_at_fermi_level_per_eV_per_atom": 0.53, "unenhanced_sommerfeld_coefficient_mJ_per_K2_per_mol_of_atoms": 1.25, "density_g_per_cm3": 5.99, "volume_Å3_per_atom": 16.33, "magnetic_order": "ferromagnetic", "kind_of_order_is_decided_in_this_method": true, "net_moment_μB_per_formula_unit": 1.19, "dimensions_of_bonding": 3, "is_polar": false, "nearest_neighbours_Å": {"Zn–Zn": 2.45, "Ti–Zn": 2.89, "Sc–Zn": 2.93}, "neighbours": {"Sc": "12 Zn at 2.93 Å and 2 Sc at 3.07 Å", "Ti": "12 Zn at 2.89 Å and 2 Ti at 3.07 Å", "Zn": "5 Zn (2 at 2.45, 1 at 2.53 and 2 at 3.07 Å), 2 Ti at 2.89 Å and 4 Sc at 2.93 Å"}, "lowest_mixture_of_other_formulas": [{"formula": "ScZn2", "space_group": "P6/mmm", "share_of_atoms": 0.667, "formation_energy_eV_per_atom": -0.407, "structure_is_by_analogy": true}, {"formula": "TiZn2", "space_group": "P6_3/mmc", "share_of_atoms": 0.333, "formation_energy_eV_per_atom": -0.29, "structure_is_from": "the Materials Project"}], "energy_above_that_mixture_meV_per_atom": 30}, "run_times": {"relaxation_and_ground_state": ["The learned potential PET-MAD, first guess at the structure, which DFT may not use (9 atoms): 12 s on 4 vCPUs (AMD EPYC).", "r²SCAN single point, 11 runs (9 atoms): from 10 s (351 k-points, light settings) to 36 s (768 k-points, spin-polarised) on 4 vCPUs (AMD EPYC), summing to 3.8 min.", "r²SCAN single point, 7 runs (spin-polarised): from 17 s (18 atoms, 234 k-points, light settings) to 83 s (36 atoms, 192 k-points, light settings) on 16 vCPUs (AMD EPYC), summing to 5.6 min.", "r²SCAN relaxation, 2 runs (9 atoms, spin-polarised): 13 s (300 k-points, 5 steps) and 24 s (768 k-points, 4 steps) on 16 vCPUs (AMD EPYC).", "r²SCAN single point (18 atoms, 189 k-points, spin-polarised, light settings): 66 s on 16 vCPUs (AMD EPYC).", "r²SCAN single point with band energies (9 atoms, 768 k-points, bands at 152 k-points, spin-polarised): 19 s on 16 vCPUs (AMD EPYC).", "Together these used 2.3 vCPU-hours."]}}